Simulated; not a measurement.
{"material": "GaN with Zn on 16.7% of the cation sites and Zr on 16.7% of the cation sites, as a (0001) film at -2% biaxial strain", "series": ["GaN with 8 X on cation sites and 8 Zr on cation sites, in a cell of 48 formula units, as a film at -2% strain: the element X changes", "GaN with 8 Zn on cation sites and 8 X on cation sites, in a cell of 48 formula units, as a film at -2% strain: the element X changes", "GaN with n Zn on cation sites and n Zr on cation sites, in a cell of 48 formula units, as a film at -2% strain: the number n changes", "GaN with 8 Zn on cation sites and 8 Zr on cation sites, in a cell of 48 formula units, as a film: the strain changes"], "method": "Plane-wave PAW DFT in our DFT code, with static nuclei, in a neutral periodic cell of 48 formula units, Ga32Zn8Zr8N48. Structures were searched with the learned potential PET-MAD, which also proposed the steps, and relaxed on r²SCAN+rVV10's forces at the k-point (¼, ¼, ¼). Values in r²SCAN, PBEsol and LDA are each relaxed again in that functional, on its own lattice, and HSE06's are single points on the r²SCAN+rVV10 structures. Energies, gaps and charges are taken on four k-points that include Γ, after a search for lower electronic states, which also tries spin in the main method, and in the others if the gap is narrow. A gap is between the last filled and the first empty level there, a defect's included. The smooth cutoff is centred at 570 eV, or 510 eV in HSE06. The film is a bulk cell with no surfaces, whose plane is held at this strain from the same composition's stress-free wurtzite phase (positive is tensile). Its height is free. The cations are in one fixed quasi-random arrangement. Coordinations are Hoppe's effective ones, with their weighted bond lengths. The dopants' and vacancies' sites aren't searched again in the reversed state, so it can differ in energy. Uniform reversal is a climbing elastic band on which the columns of atoms along c are held in step. The atoms are otherwise free. A barrier is its top over the starting state. That top wasn't tested for a second unstable direction, so a lower way may lie beside it. The polarisation is half the charge that a reversal moves along c, by Berry phases. Those phases, and the images' and the reversed state's energies, are at (¼, ¼, ¼). The steepest slope is the field along c at which the band's own path would run downhill throughout. Nothing is relaxed in a field, so it only estimates the intrinsic coercive field. Real films switch by nuclei and moving walls, at lower fields. The free path holds no atoms, and its barrier depends on the cell's size. It was searched with PET-MAD, on which its way between the saddles rests. The other methods have only the saddle that is highest in the main one.", "known_errors": ["The checks against measurements give mean differences, for r²SCAN+rVV10 unless another method is named. Our marks were set beforehand. A value's is in brackets, and changes between compositions or stresses have to be within 50% of their size, with 80% going the right way.", "The polarisation, against the remanent one of AlScN, AlBN, AlYN, AlGdN, GaScN and ZnMgO films: 7% off on 15 values (mark 10%); the changes are 37% off; 6 of 6 go the right way. This met our marks.", "The steepest slope of a uniform reversal's energy against its polarisation, in stress-free cells, against alloy films' coercive fields: 4.0 times as large on 9 values (mark 50%). This missed our marks. In clamped AlScN it's 6 times. Films switch by nuclei and moving walls.", "That slope's relative changes, against those of coercive fields: the changes are 39% off; 12 of 14 go the right way. This met our marks.", "Barriers have no measured values. Other dopants weren't checked, nor the effects of vacancies.", "VASP's r²SCAN+rVV10 differs by 1% on 6 barriers (of 228 meV per formula unit on average).", "In undoped crystals, on 24 barriers (of 409 meV per formula unit on average), the differences from the RPA are 3% for r²SCAN+rVV10, 4% for r²SCAN, 8% for PBEsol, 4% for LDA and 2% for HSE06.", "The free path is searched twice, the second time harder, and the lower sound one is kept. ", "Our DFT code warns that the Berry phases' mesh is coarse, but 2×2×4 k-points changed 7 polarisations by 0.2% at most.", "Another quasi-random arrangement of the dopants changed 12 uniform barriers by 4% on average, and 19 meV per formula unit at most."], "doubts": ["Some of these results are doubtful; see the notes after them."], "starting_state": {"r²SCAN+rVV10": {"a_A": 3.201, "c_A": 5.301, "c_over_a": 1.656, "mean_u": 0.3747, "least_and_most_buckling_of_a_column_A": [0.53, 0.73], "volume_per_cation_site_A3": 23.53, "by_element": {"Ga": {"coordination": 4.0, "bond_A": 1.937, "bader_charge_e": 1.66}, "Zn": {"coordination": 3.9, "bond_A": 2.015, "bader_charge_e": 1.1}, "Zr": {"coordination": 3.9, "bond_A": 2.05, "bader_charge_e": 2.28}, "N": {"coordination": 3.9, "bond_A": 1.966, "bader_charge_e": -1.67}}, "mean_stress_in_the_plane_GPa": -7.0}, "gap_eV": {"r²SCAN+rVV10": 1.76, "HSE06": 2.61}}, "uniform_reversal": {"by the layered hexagonal structure": {"motion": "Each buckled layer flattens, and buckles the other way.", "barrier_meV_per_formula_unit": {"r²SCAN+rVV10": 460.6, "r²SCAN": 449.3, "PBEsol": 433.9, "LDA": 457.6, "HSE06": 458.2}, "polarisation_uC_per_cm2": {"r²SCAN+rVV10": 131.2, "r²SCAN": 130.6, "PBEsol": 131.3, "LDA": 133.7}, "steepest_slope_as_a_field_there_and_back_MV_per_cm": {"r²SCAN+rVV10": [37.9, 37.4], "r²SCAN": [36.8, 36.6], "PBEsol": [35.9, 35.7], "LDA": [38.4, 37.9]}, "reversed_state's_energy_meV_per_formula_unit": {"r²SCAN+rVV10": -4.0, "r²SCAN": -3.8, "PBEsol": -3.9, "LDA": -4.4}, "r²SCAN+rVV10": {"anions'_mean_travel_against_the_cations_A": 1.328, "effective_charge_of_an_anion_over_that_travel_e": -2.9, "images": {"charge_switched_uC_per_cm2": [0.0, 2.4, 13.8, 35.6, 63.0, 95.0, 130.6, 162.3, 192.9, 221.3, 245.3, 259.1, 262.5], "energy_meV_per_formula_unit": [0.0, 4.3, 38.0, 143.4, 290.7, 413.1, 460.7, 422.6, 314.2, 166.5, 46.1, 2.4, -4.0], "largest_force_left_eV_per_A": 0.05}}, "top": {"r²SCAN+rVV10": {"a_A": 3.201, "c_A": 5.265, "c_over_a": 1.645, "mean_u": 0.5008, "least_and_most_buckling_of_a_column_A": [-0.01, 0.0], "volume_per_cation_site_A3": 23.36, "by_element": {"Ga": {"coordination": 3.1, "bond_A": 1.84, "bader_charge_e": 1.66}, "Zn": {"coordination": 3.0, "bond_A": 1.89, "bader_charge_e": 1.08}, "Zr": {"coordination": 3.9, "bond_A": 2.037, "bader_charge_e": 2.31}, "N": {"coordination": 3.1, "bond_A": 1.872, "bader_charge_e": -1.68}}, "mean_stress_in_the_plane_GPa": -23.4}, "gap_eV": {"r²SCAN+rVV10": 1.84, "HSE06": 2.6}}}}, "lowest_free_path_found": {"search": "PET-MAD relaxed 10 paths, towards 1 reversed state. The one that was kept, by its r²SCAN+rVV10 top, began as the route by the layered hexagonal structure, taken by single columns. It has 18 high summits in PET-MAD, of which r²SCAN+rVV10 refined 1.", "barrier_meV_per_formula_unit": {"r²SCAN+rVV10": 103.4, "r²SCAN": 96.5, "PBEsol": 97.0, "LDA": 103.9, "HSE06": 92.8}, "r²SCAN+rVV10": {"barrier_eV_per_cell": 4.96, "barrier_over_the_lowest_uniform_one": 0.22, "columns_at_the_top": {"under a fifth of the way": 13, "on their way": 2, "over four fifths of the way": 9}}, "top": {"r²SCAN+rVV10": {"a_A": 3.201, "c_A": 5.419, "c_over_a": 1.693, "mean_u": 0.4783, "least_and_most_buckling_of_a_column_A": [-0.79, 0.78], "volume_per_cation_site_A3": 24.05, "by_element": {"Ga": {"coordination": 3.9, "bond_A": 1.926, "bader_charge_e": 1.66}, "Zn": {"coordination": 3.8, "bond_A": 1.996, "bader_charge_e": 1.1}, "Zr": {"coordination": 4.0, "bond_A": 2.055, "bader_charge_e": 2.3}, "N": {"coordination": 3.8, "bond_A": 1.956, "bader_charge_e": -1.67}}, "mean_stress_in_the_plane_GPa": -8.1}, "gap_eV": {"r²SCAN+rVV10": 1.81, "HSE06": 2.67}}}, "changes": {"from": "GaN with Zn on 16.7% of the cation sites and Zr on 16.7% of the cation sites, as a (0001) film at 0% biaxial strain", "the barrier to uniform reversal by the layered hexagonal structure, in meV per formula unit": {"r²SCAN+rVV10": 97.6, "r²SCAN": 89.0, "PBEsol": 92.3, "LDA": 99.2, "HSE06": 92.3, "methods_agree_on_the_sign": "yes"}, "the barrier on the lowest free path found, in meV per formula unit": {"r²SCAN+rVV10": 15.3, "r²SCAN": 12.6, "PBEsol": 13.4, "LDA": 15.6, "HSE06": 10.1, "methods_agree_on_the_sign": "yes"}, "the polarisation that reverses by the layered hexagonal structure, in μC/cm²": {"r²SCAN+rVV10": 10.0, "r²SCAN": 9.6, "PBEsol": 10.0, "LDA": 10.5, "methods_agree_on_the_sign": "yes"}}, "r²SCAN+rVV10_structure_at_the_top_by_the_layered_hexagonal_structure": {"cell_A": [[9.604, 0.0, 0.0], [0.0, 11.09, 0.0], [0.0, 0.0, 10.529]], "fractional_positions": {"Ga": "0.9963 0.0129 0.9805; 0.1702 0.2423 0.9330; 0.0006 0.1653 0.2230; 0.9864 0.0020 0.4527; 0.1624 0.2419 0.4976; 0.9928 0.1642 0.7086; 0.1642 0.4161 0.7090; 0.0032 0.6805 0.2000; 0.1641 0.9272 0.2192; 0.9963 0.4994 0.4608; 0.9965 0.6673 0.7277; 0.1626 0.9342 0.7158; 0.3246 0.1715 0.2329; 0.4974 0.4009 0.2346; 0.5016 0.2398 0.4839; 0.3411 0.4978 0.9653; 0.5102 0.7437 0.9546; 0.4951 0.9315 0.2076; 0.5113 0.7551 0.4818; 0.4970 0.9165 0.7296; 0.8302 0.2448 0.9619; 0.6598 0.1570 0.2237; 0.6666 0.9942 0.4901; 0.8280 0.2472 0.4754; 0.6647 0.1635 0.7244; 0.8348 0.4160 0.7161; 0.6679 0.5013 0.9550; 0.8267 0.9236 0.1820; 0.6733 0.5012 0.4841; 0.8325 0.7543 0.4764; 0.6748 0.6688 0.7232; 0.8307 0.9184 0.7557", "Zn": "0.1633 0.4122 0.2178; 0.3343 0.9998 0.9764; 0.3369 0.0044 0.4627; 0.3362 0.1632 0.7095; 0.5002 0.4149 0.7137; 0.3433 0.6610 0.7170; 0.6552 0.9926 0.9564; 0.8341 0.7540 0.9609", "Zr": "0.0091 0.4975 0.9685; 0.1871 0.7644 0.9313; 0.1710 0.7596 0.4985; 0.4955 0.2448 0.9606; 0.3346 0.6638 0.2190; 0.3361 0.4908 0.4725; 0.8353 0.4110 0.2204; 0.6727 0.6725 0.2156", "N": "0.9941 0.0034 0.2043; 0.1566 0.2490 0.2239; 0.9926 0.1636 0.4893; 0.1475 0.4102 0.4932; 0.9934 0.0000 0.7297; 0.1615 0.2483 0.7076; 0.9977 0.1753 0.9435; 0.1866 0.4099 0.9345; 0.0089 0.5159 0.1824; 0.1637 0.7609 0.2160; 0.9949 0.6616 0.4822; 0.1556 0.9267 0.4472; 0.9967 0.4995 0.7475; 0.1678 0.7569 0.7130; 0.0088 0.6764 0.9462; 0.1566 0.9258 0.9882; 0.3308 0.0046 0.2311; 0.4979 0.2416 0.1968; 0.3311 0.1790 0.4474; 0.5199 0.4046 0.4656; 0.3315 0.9960 0.7086; 0.5028 0.2477 0.7492; 0.3175 0.1645 0.9964; 0.5053 0.4256 0.9825; 0.3342 0.4845 0.2563; 0.5019 0.7677 0.2072; 0.3472 0.6733 0.4360; 0.5001 0.9145 0.4989; 0.3298 0.4981 0.6814; 0.5093 0.7456 0.7308; 0.3460 0.6584 0.0024; 0.4900 0.9053 0.9388; 0.6649 0.9943 0.2363; 0.8288 0.2346 0.2314; 0.6651 0.1609 0.4665; 0.8340 0.4151 0.4428; 0.6689 0.9989 0.7110; 0.8272 0.2533 0.7066; 0.6752 0.1584 0.9819; 0.8242 0.4096 0.9942; 0.6549 0.4924 0.2269; 0.8480 0.7638 0.2327; 0.6698 0.6645 0.4447; 0.8307 0.9156 0.4667; 0.6738 0.5036 0.7131; 0.8351 0.7549 0.7066; 0.6735 0.6620 0.9949; 0.8351 0.9219 0.9713"}}, "notes_on_the_results": {"doubts": ["The single point of the wurtzite phase gave no value in VASP.", "The single point of the top of the route by the layered hexagonal structure gave no value in VASP.", "The single point of the free path's top gave no value in VASP."]}, "run_times": ["one route's r²SCAN+rVV10 relaxations and elastic bands in our DFT code, with starts and steps from PET-MAD (96 atoms): 1,204 s on 8 vCPUs (AMD EPYC 9755).", "a search for paths with PET-MAD, and its r²SCAN+rVV10 saddles in our DFT code, 2 runs (96 atoms): 2,476 to 5,615 s each on 16 vCPUs (Intel Xeon 6975P-C).", "r²SCAN+rVV10 single points in our DFT code, with a search for lower electronic states and Bader charges (96 atoms): 621 s on 8 vCPUs (AMD EPYC 9755).", "the phases, bands and saddle relaxed again in r²SCAN, in our DFT code, with steps from PET-MAD (96 atoms): 771 s on 8 vCPUs (AMD EPYC 9755).", "r²SCAN single points in our DFT code, with a search for lower electronic states (96 atoms): 369 s on 8 vCPUs (AMD EPYC 9755).", "the phases, bands and saddle relaxed again in PBEsol, in our DFT code, with steps from PET-MAD (96 atoms): 736 s on 8 vCPUs (AMD EPYC 9755).", "PBEsol single points in our DFT code, with a search for lower electronic states (96 atoms): 89 s on 8 vCPUs (AMD EPYC 9755).", "the phases, bands and saddle relaxed again in LDA, in our DFT code, with steps from PET-MAD (96 atoms): 656 s on 8 vCPUs (AMD EPYC 9755).", "LDA single points in our DFT code, with a search for lower electronic states (96 atoms): 96 s on 8 vCPUs (AMD EPYC 9755).", "HSE06 single points in our DFT code, with a search for lower electronic states (96 atoms): 32 s on one H100.", "r²SCAN+rVV10 single points in our DFT code, with a search for lower electronic states and Berry phases (96 atoms): 626 s on 8 vCPUs (AMD EPYC 9755).", "r²SCAN single points in our DFT code, with a search for lower electronic states and Berry phases (96 atoms): 695 s on 8 vCPUs (AMD EPYC 9755).", "PBEsol single points in our DFT code, with a search for lower electronic states and Berry phases (96 atoms): 152 s on 8 vCPUs (AMD EPYC 9755).", "LDA single points in our DFT code, with a search for lower electronic states and Berry phases (96 atoms): 163 s on 8 vCPUs (AMD EPYC 9755)."]}